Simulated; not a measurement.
{"formula": "K3LiCr2O8", "space_group": "P-3m1", "property": "electric field gradients and quadrupole couplings", "method": {"name": "r²SCAN", "program": "dft", "known_error": "In our tests on 74 crystals, 83 quadrupole couplings of various elements lay typically 10% from the measured ones, and within 25% four times in five, though small ones can be far off."}, "notes": ["The gradients are for atoms at rest. Vzz is the tensor's principal value of largest size. A coupling is the size of eQVzz/h, for the isotope's tabulated quadrupole moment Q (Stone, IAEA, INDC(NDS)-0833, 2021). A site's number counts its element's sites in the structure's order.", "The remaining notes are on the crystal's structure and ground state.", "In a chromate or an alkali metal's vanadate, the gap in r²SCAN can be too wide, as four were by 15 to 23% in our tests."], "values": {"sites": {"K1": {"Vzz_1e21_V_per_m2": -2.4, "asymmetry": 0.0, "isotope": "39K", "quadrupole_coupling_size_MHz": 3.49, "highest_NQR_line_MHz": 1.75}, "K2": {"Vzz_1e21_V_per_m2": 0.184, "asymmetry": 0.0, "isotope": "39K", "quadrupole_coupling_size_MHz": 0.268, "highest_NQR_line_MHz": 0.134}, "Li": {"Vzz_1e21_V_per_m2": -0.048, "asymmetry": 0.0, "Vzz_axis": "along c", "isotope": "7Li", "quadrupole_coupling_size_MHz": 0.046, "highest_NQR_line_MHz": 0.023}, "Cr": {"Vzz_1e21_V_per_m2": -1.64, "asymmetry": 0.0, "isotope": "53Cr", "quadrupole_coupling_size_MHz": 5.93, "highest_NQR_line_MHz": 2.97}, "O1": {"Vzz_1e21_V_per_m2": 2.75, "asymmetry": 0.0, "isotope": "17O", "quadrupole_coupling_size_MHz": 1.7, "highest_NQR_line_MHz": 0.51}, "O2": {"Vzz_1e21_V_per_m2": 3.44, "asymmetry": 0.38, "isotope": "17O", "quadrupole_coupling_size_MHz": 2.13, "highest_NQR_line_MHz": 0.622}}}, "structure": {"cell": {"a": 5.669, "c": 7.371}, "sites": [["K", "1a", 0, 0, 0], ["K", "2d", "1/3", "2/3", 0.3365], ["Li", "1b", 0, 0, 0.5], ["Cr", "2d", "1/3", "2/3", 0.764], ["O", "2d", "1/3", "2/3", 0.9838], ["O", "6i", 0.1762, 0.8238, 0.685]], "relaxed_in": "r²SCAN", "starting_structure": "a calculated one, made by putting other elements into a structure from the Materials Project or the Crystallography Open Database and relaxing it with the learned potential PET-OMat"}, "ground_state": {"method": "r²SCAN", "program": "dft", "energy_above_hull_meV_per_atom": 7, "magnetic_order": "none"}, "run_times": {"this_property": ["r²SCAN single point with electric field gradients (14 atoms, 240 k-points): 7 s on 4 vCPUs (AMD EPYC)."]}}